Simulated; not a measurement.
{"molecule": "NbCl", "what": "The cross section and rate for the ionisation of niobium monochloride by electrons, with its polarisability, in the gas", "formula": "ClNb", "about": "Each species is calculated as one molecule in vacuum, in its lowest form found. Molecules are chosen to fill series, and some have never been made.", "series": ["The ions of MCl, in the gas", "The ions of NbX, in the gas", "The ions of NbOₙCl, in the gas", "The ions of NbFₙCl, in the gas", "The ions of NbClₙ, in the gas"], "method": {"structure": "The lowest form found of the neutral, a quintet, from starts that the learned potential OrbMol-v2 proposed. It was relaxed in ωB97X-D3(BJ), in PySCF.", "cross_section": "The binary-encounter-Bethe (BEB) model of Kim and Rudd (Phys. Rev. A 50, 3954), a formula with no fitted constant, on the binding and kinetic energies of Hartree–Fock orbitals from PySCF 2.15.1. Those are in def2-TZVP. The level with the largest share (97%) of the orbital that ωB97X-D3(BJ)'s ion lacks is moved to ωB97M-V's vertical ionisation energy, as is any that lies above that, and the others keep Hartree–Fock's energies, which are often too deep. The rates depend strongly on those levels, so they're rougher than the peak. It's the total over all the ions that a collision gives, but leaves out excitation followed by autoionisation. Orbitals of like energies are listed together. Atoms beyond Ne have that basis uncontracted, and SBKJC core potentials, after Huo and Kim (Chem. Phys. Lett. 319, 576). Ionisation from those cores is left out.", "on_G₀W₀'s_levels": "The same sum, on ωB97X-D3(BJ)'s orbitals in that basis, with their binding energies from PySCF's G₀W₀ (density-fitted, by analytic continuation), and with no level moved. Each estimates a band of the photoelectron spectrum, without spin–orbit coupling, though beyond about 20 eV a real band often breaks up into satellites. Levels that DFT puts deeper than 40 eV only keep DFT's energies, and are marked so. A level's make-up is Löwdin's, in the free atoms' orbitals. Each spin has levels of its own, which only roughly stand for the ion's multiplets.", "dipole_and_polarisability": "ωB97M-V without its VV10 term, in PySCF, with all electrons in x2c-TZVPPall and diffuse functions. The polarisability is the electronic part alone, from the dipole in small static fields."}, "checks_against_measurements": ["On 1 measured peak cross section of a transition metal's compound, BEB on Hartree–Fock's levels is off by 0.30 Å² (2.0%), but that is too few to judge. BEB on G₀W₀'s levels is off by 9.7%.", "The rates, and the cross sections away from the peak, aren't checked.", "On 23 measured first photoelectron bands of transition metals' compounds (mostly closed shells), G₀W₀ is off by a mean of 0.25 eV (2.6%) and at most 0.7 eV, which passes the limit of 5% that was set beforehand. Their deeper levels aren't checked.", "On 16 measured polarisabilities (of hydrides, halides, three metallocenes and OsO4), ωB97M-V is off by a mean of 0.31 Å³ (3.6%), which passes the limit of 6% that was set beforehand, as do its trends. It had no case like this one, so this counts as unchecked."], "vertical_ionisation_energy_eV": {"ωB97M-V": 7.27, "PBE0-D3(BJ)": 7.38, "r²SCAN-D4": 7.38, "B2GP-PLYP-D3(BJ)": 7.21, "CCSD(T)": 7.39}, "Hartree–Fock_orbitals_[binding_eV,kinetic_eV,electrons]": [[7.4, 16.3, 1, "moved to the ionisation energy"], [9.1, 41.4, 1], [9.6, 43.6, 2], [11.9, 22.1, 3], [12.6, 25.8, 1], [13.0, 26.3, 2], [28.0, 15.8, 2], [42.1, 46.4, 2], [43.6, 44.9, 1], [47.7, 44.6, 3], [72.5, 31.0, 1], [76.3, 30.4, 1]], "BEB_cross_section_Å²": {"8 eV": 0.155, "10 eV": 0.688, "12 eV": 1.44, "15 eV": 3.09, "20 eV": 5.31, "30 eV": 7.65, "50 eV": 9.06, "70 eV": 9.12, "100 eV": 8.58, "200 eV": 6.54, "500 eV": 3.74, "1000 eV": 2.24}, "its_peak": {"eV": 61, "Å²": 9.17}, "BEB_rate_coefficient_for_Maxwellian_electrons_m³_per_s": {"kT = 2 eV": {"value": 8.5e-16, "with_the_methods'_highest_and_lowest_ionisation_energies": [8e-16, 8.7e-16]}, "kT = 3 eV": {"value": 4.6e-15, "with_the_methods'_highest_and_lowest_ionisation_energies": [4.5e-15, 4.7e-15]}, "kT = 5 eV": {"value": 2.2e-14, "with_the_methods'_highest_and_lowest_ionisation_energies": [2.1e-14, 2.2e-14]}, "kT = 10 eV": {"value": 8.5e-14, "with_the_methods'_highest_and_lowest_ionisation_energies": [8.4e-14, 8.6e-14]}}, "on_G₀W₀'s_levels": {"G₀W₀_levels_[binding_eV,kinetic_eV,electrons,make-up]": [[7.4, 21.9, 1, "58% Nb 5s, 37% Nb 4d"], [7.4, 42.2, 1, "78% Nb 4d"], [7.7, 43.7, 1, "99% Nb 4d"], [7.9, 41.3, 1, "90% Nb 4d"], [11.3, 22.5, 3, "92% Cl 3p"], [11.6, 23.9, 1, "82% Cl 3p"], [12.2, 26.5, 2, "84% Cl 3p"], [23.7, 15.9, 2, "91% Cl 3s"], [38.0, 46.0, 1, "100% Nb 4p"], [38.8, 46.0, 1, "100% Nb 4p"], [40.0, 44.8, 1, "98% Nb 4p", "DFT's"], [41.7, 44.9, 3, "99% Nb 4p", "DFT's"], [64.7, 31.1, 1, "99% Nb 4s", "DFT's"], [66.6, 30.9, 1, "100% Nb 4s", "DFT's"]], "BEB_cross_section_Å²": {"8 eV": 0.205, "10 eV": 1.19, "12 eV": 2.2, "15 eV": 4.18, "20 eV": 6.6, "30 eV": 9.17, "50 eV": 10.7, "70 eV": 10.7, "100 eV": 9.95, "200 eV": 7.51, "500 eV": 4.26, "1000 eV": 2.54}, "its_peak": {"eV": 58, "Å²": 10.8}, "BEB_rate_coefficient_for_Maxwellian_electrons_m³_per_s": {"kT = 2 eV": 1.3e-15, "kT = 3 eV": 6.5e-15, "kT = 5 eV": 2.9e-14, "kT = 10 eV": 1.1e-13}, "agreement": "Its first level, at 7.37 eV, is 1% above ωB97M-V's vertical ionisation energy. Its peak is 17% above that on Hartree–Fock's levels, and its rate at kT = 3 eV is 41% above theirs."}, "in_ωB97M-V": {"dipole_moment_D": 4.0, "mean_polarisability_Å³": 13.4}, "atoms_in_ωB97X-D3(BJ)_Å": "Nb 0.000 0.000 0.000; Cl -1.478 -1.705 -0.436", "run_times": ["ωB97X-D3(BJ) relaxations of a neutral species, with its vibrations, and its single points in four functionals and with spin–orbit coupling, and its ions at that structure, its Hartree–Fock orbitals and its dipole in small fields, in PySCF (2 atoms): 356 s on 4 vCPUs (AMD EPYC).", "ωB97X-D3(BJ) single points of a neutral and its cation, with the neutral's Hartree–Fock orbitals and G0W0 levels, in PySCF (2 atoms): 20 s on 4 vCPUs (AMD EPYC)."]}